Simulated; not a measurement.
{"formula": "Na2ScGaBr6", "space_group": "R3", "property": "band gap", "method": {"name": "HSE06, without phonons or spin–orbit coupling, but for the values that name the coupling", "program": "dft", "known_error": "In our tests on 31 oxides and halides of Zn, Cd, Ga, In, Ge, Sn or Sb, HSE06's gap was nearly always narrower than the measured one, by 0.55 eV on average."}, "notes": ["Coordinates of k are in the reciprocal axes of the conventional cell."], "structure": {"cell": {"a": 7.207, "c": 19.712}, "sites": [["Na", "3a", 0, 0, 0], ["Na", "3a", 0, 0, 0.485], ["Sc", "3a", 0, 0, 0.6773], ["Ga", "3a", 0, 0, 0.1908], ["Br", "9b", 0.0106, 0.7113, 0.5936], ["Br", "9b", 0.0121, 0.3117, 0.7506]], "relaxed_in": "r²SCAN+rVV10", "starting_structure": "a calculated one from the Alexandria database"}, "values": {"band_gap_eV": 3.38, "gap_type": "indirect", "valence_top_at": "zone-boundary point k = (0, 0, 1.5)", "conduction_bottom_at": "zone-boundary point k = (0.5, 0, 0.5)", "least_direct_gap_eV": 3.5, "least_direct_gap_at": "zone-boundary point k = (0.5, 0, 0.5)", "band_gap_with_spin_orbit_eV": 3.37}, "ground_state": {"method": "r²SCAN+rVV10", "program": "dft", "energy_above_hull_meV_per_atom": 64, "band_gap_eV": 2.59, "magnetic_order": "none"}, "notes_on_the_results": {"notes": ["The gap with spin–orbit coupling is HSE06's, less the 0.01 eV that the coupling takes from the gap in r²SCAN on this structure."]}, "run_times": {"this_property": ["HSE06 single point with band energies (10 atoms, 50 k-points, bands at 3 k-points): 32 s on 16 vCPUs (Intel Xeon).", "r²SCAN single point, 2 runs (10 atoms): 11 s (50 k-points) and 15 s (5×5×5 k-mesh) on 4 vCPUs (Intel Xeon).", "r²SCAN single point with band energies, 2 runs (10 atoms, 50 k-points): 18 s (bands at 42 k-points) and 18 s (bands at 12 k-points) on 4 vCPUs (Intel Xeon).", "r²SCAN+SOC single point with band energies (10 atoms, 50 k-points, with a search for the band edges over many further k-points): 47 s on 16 vCPUs (Intel Xeon).", "Together these used 25 vCPU-minutes.", "Of these, the runs added for a study of the band edges with spin–orbit coupling (methods run: r²SCAN, r²SCAN+SOC) used 17 vCPU-minutes.", "A calculation may also rest on runs that weren't added for it."]}}